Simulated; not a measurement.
{"formula": "La5CoPb3", "space_group": "P6_3/mcm", "property": "electric field gradients and quadrupole couplings", "method": {"name": "r²SCAN", "program": "dft", "known_error": "In our tests on 74 crystals, none a known magnet or with a U, 83 quadrupole couplings lay typically 10% from the measured ones, but small ones can be far off, and in four salts with nearly degenerate d orbitals Fe's Mössbauer splittings were mostly 1.6 to 3 times too large."}, "notes": ["The gradients are for atoms at rest. Vzz is the tensor's principal value of largest size. A coupling is the size of eQVzz/h, for the isotope's tabulated quadrupole moment Q (Stone, IAEA, INDC(NDS)-0833, 2021). A site's number counts its element's sites in the structure's order.", "Spin–orbit coupling is left out, which can move the gradients at and beside Pb. In our tests it moved some heavy elements' by next to nothing, and Bi's in Bi₂Se₃ by over half.", "We haven't compared a gradient at Pb with measurement, so the known error doesn't cover it.", "The gradients are those of the magnetic state, whose order, uneven filling of the orbitals or slight distortion can give a site a gradient or an asymmetry that the structure's symmetry forbids. Where it makes a site's atoms differ, the largest is given. An NQR line leaves out the hyperfine field of that order, which would split it.", "The remaining notes are on the crystal's structure and ground state.", "r²SCAN puts the magnetic metals Cr, Fe and Co too low in energy beside many of their compounds, so one that has been made can seem unstable, most of all where that element is among its competing phases.", "r²SCAN can give a metal moments that are too large, or that the real one lacks, and can choose the wrong order."], "caution": "Some of these results are doubtful; see the notes after them.", "values": {"sites": {"La1": {"Vzz_1e21_V_per_m2": 3.14, "asymmetry": 0.0, "isotope": "139La", "quadrupole_coupling_size_MHz": 15.7, "highest_NQR_line_MHz": 3.36}, "La2": {"Vzz_1e21_V_per_m2": 3.59, "asymmetry": 0.25, "isotope": "139La", "quadrupole_coupling_size_MHz": 17.9, "highest_NQR_line_MHz": 3.81}, "Co": {"Vzz_1e21_V_per_m2": 1.71, "asymmetry": 0.0, "Vzz_axis": "along c", "isotope": "59Co", "quadrupole_coupling_size_MHz": 17.4, "highest_NQR_line_MHz": 3.72}, "Pb": {"Vzz_1e21_V_per_m2": 31.1, "asymmetry": 0.5}}}, "structure": {"cell": {"a": 9.647, "c": 7.188}, "sites": [["La", "4d", "1/3", "2/3", 0], ["La", "6g", 0.2336, 0, 0.25], ["Co", "2b", 0, 0, 0], ["Pb", "6g", 0.5955, 0, 0.25]], "relaxed_in": "r²SCAN", "starting_structure": "a calculated one from the Materials Project"}, "ground_state": {"method": "r²SCAN", "program": "dft", "energy_above_hull_meV_per_atom": 81, "magnetic_order": "ferrimagnetic"}, "notes_on_the_results": {"notes": ["By Löwdin's projections, Co's d orbitals hold 7.92 electrons, and dxy + dx²−y² − (dxz + dyz)/2 − dz² is +0.13, with z along the axis of Vzz. These counts move charge from anions to cations, so they compare only between sites with like neighbours, and to about 0.03 electron. A positive imbalance makes Vzz more positive, but uneven p orbitals, which aren't counted, often outweigh it.", "At La1, La2 and Pb, a coarser mesh of k-points may change the gradient by up to a quarter, or by 0.04 × 10²¹ V/m² where it is small."]}, "run_times": {"this_property": ["r²SCAN single point with electric field gradients, 3 runs (18 atoms, spin-polarised): from 62 s to 2.0 min (both of those: 175 k-points) on 16 vCPUs (AMD EPYC), summing to 4.7 min.", "r²SCAN single point (18 atoms, 336 k-points, spin-polarised): 2.0 min on 16 vCPUs (AMD EPYC).", "Together these used 1.8 vCPU-hours."]}}